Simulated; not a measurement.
{"formula": "NiPSe4", "space_group": "C2/m", "property": "optical response and colour of a metal", "method": {"name": "r²SCAN+rVV10", "program": "dft", "known_error": "In our tests on 21 metals, its reflectance near 633 nm missed the measured one by 4 percentage points in the median, but by 19 to 28 in copper, TiN and AuAl₂, and in an earlier test by 38 in VN."}, "notes": ["The spectrum is that of independent particles, without local fields or spin–orbit coupling. The free electrons' damping isn't calculated, but taken as 0.1 eV. The transitions between bands are smeared by 0.1 eV, and their lifetimes, which would smooth peaks and dips, are left out.", "A reflectance is a flat surface's at normal incidence, and the colour is that of its mirror reflection in daylight. They and ε are means over polarisations. The film is free-standing and has that mean ε, and the sunlight is AM1.5G. The sphere is far smaller than the wavelength, and a value for a range is a mean over photon energy. The dip is the lowest clear local minimum from 390 to 750 nm, and its place is only rough.", "Local fields would change ε most for light polarised perpendicular to its layers.", "The lowest plasmon is taken as the first energy at which ε₁ rises through zero with an ε₂ under 2, or under 5 if that zero is sharp. The strongest peak of energy loss can lie far higher. Over 8 eV ε₁ often grazes zero, so the plasmon can be many eV wide, and another zero could have counted. Its energy hasn't been tested against measurement."], "structure": {"cell": {"a": 13.187, "b": 3.439, "c": 5.896, "beta": 114.95}, "sites": [["Ni", "2a", 0, 0, 0], ["P", "2d", 0, 0.5, 0.5], ["Se", "4i", 0.1187, 0, 0.7858], ["Se", "4i", 0.3858, 0, 0.7306]], "relaxed_in": "r²SCAN+rVV10", "starting_structure": "a calculated one from the Alexandria database"}, "values": {"unscreened_plasma_energy_of_free_electrons_eV": 2.71, "least_unscreened_plasma_energy_over_polarisations_eV": 1.96, "polarisation_of_plasmon_and_onset": "in the direction in which the crystal conducts best", "lowest_plasmon_eV": 20.58, "interband_onset_eV": null, "reflectance_percent": {"450 nm": 40, "550 nm": 39, "633 nm": 40, "650 nm": 41}, "permittivity_at_633_nm": {"ε1": 7.0, "ε2": 12}, "dip_in_reflectance": {"wavelength_nm": 550, "reflectance_percent": 39}, "interband_ε2": {"0.5 eV": 22, "0.75 eV": 15, "1 eV": 12, "1.25 eV": 14, "1.5 eV": 15, "2 eV": 12, "3 eV": 14, "5 eV": 9.4}, "colour_CIELAB": {"L*": 69, "a*": 1, "b*": -1, "C*": 1}, "sunlight_absorbed_by_an_opaque_piece_percent": 57, "daylight_through_a_10_nm_film_percent": 34, "width_of_hyperbolic_range_eV": 0.0, "absorption_of_a_small_sphere_in_water_um2_per_um3": {"400 to 700 nm": 12, "700 to 1350 nm": 5.2}, "mean_interband_ε2_from_800_to_2500_nm": 15}, "ground_state": {"method": "r²SCAN+rVV10", "program": "dft", "energy_above_hull_meV_per_atom": 66, "magnetic_order": "none"}, "notes_on_the_results": {"notes": ["The free electrons' plasma energy is 2.71 eV (3.3 along b, 2.7 perpendicular to the ab plane and 2.0 along a). The plasmon is given for light polarised in the direction in which the crystal conducts best. That polarisation's ε₁ first rises through zero at 0.69 eV, but with an ε₂ of 20 that is too damped to count as a plasmon. The lowest zero that is sharp, or has little loss, is the plasmon at 20.58 eV.", "Up to 8 eV, the mean ε₂ of the transitions between bands has a local peak of 16 at 1.6 eV. For light polarised in the direction in which the crystal conducts best, the ε₂ of the transitions between bands is already over 1 at 0.3 eV, the lowest energy that is looked at, so no onset is given. A clear window, in which it stays under 1 just above the plasmon, is looked for only where the plasmon lies under 5 eV.", "At 633 nm, depending on the polarisation, the reflectance runs from 36 to 45%, a contrast of 9 points.", "The absorption of a small sphere of it in water has no strong, clear peak between 0.5 and 5 eV, but rises to 49 μm² per μm³ by 5 eV. The sphere's plasmon needs ε₁ near −3.5 and a small ε₂.", "From 3.84 eV to 5.83 eV, ε₁ is negative for one polarisation and positive for another, and that is the widest of several such stretches. But to count as hyperbolic it has to be larger in size than ε₂ in both, and no such range is 0.05 eV wide. Within that stretch it comes nearest at 4.96 eV, where ε is −4.8 + 9.5i perpendicular to the ab plane and 3.2 + 8.0i along a."]}, "run_times": {"this_property": ["r²SCAN+rVV10 single point with independent-particle optics (6 atoms, 512 k-points, 256-point k-mesh for the optics, 85 bands, k·p interpolation between the k-points): 1.9 min on 4 vCPUs (AMD EPYC)."]}}